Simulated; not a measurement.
{"formula": "Hf2(PO4)2(SO4)", "space_group": "Cc", "property": "surface energy and band edges", "of": {"face": "(1 1 0)", "terminations": ["O, with S at 0.18 Å, O at 0.38 Å, O at 0.55 Å, HfO at 1.03 Å, O at 1.37 Å, O at 1.53 Å and P at 1.76 Å beneath it as cut", "O, with HfO at 0.48 Å, O at 0.84 Å and O at 1.05 Å beneath it as cut"]}, "method": {"name": "r²SCAN on a slab, with HSE06 for the band edges that are marked so", "program": "dft", "known_error": "We haven't tested such a face's values against measurement."}, "notes": ["The cut parts a slightly buckled plane of atoms, and a face that ends in the whole plane can have very different values.", "The cut breaks 7.0 Hf–O (2.03 to 2.14 Å) and 1.4 S–O (1.47 Å) bonds per nm², for the two new faces together.", "The slab's two sides differ, so its energy and stress are their means, and any pair of numbers is in the order of the terminations.", "The slab is bare and stoichiometric. A learned potential (PET-OMat) chose its cut and starting positions, from which r²SCAN relaxed it, with its middle held. A reconstruction may have been missed.", "The values leave out spin–orbit coupling.", "The remaining notes are on the crystal's structure and ground state.", "The gap in r²SCAN is typically 20 to 30% too narrow, by our tests."], "caution": "Some of these results are doubtful; see the notes after them.", "structure": {"cell": {"a": 15.363, "b": 8.843, "c": 9.178, "beta": 124.27}, "sites": [["Hf", "4a", 0, 0.2397, 0], ["Hf", "4a", 0.2163, 0.2516, 0.6455], ["P", "4a", 0.1081, 0.0335, 0.8229], ["P", "4a", 0.2479, 0.3921, 0.3245], ["S", "4a", 0.4642, 0.1054, 0.8215], ["O", "4a", 0.0383, 0.1346, 0.8528], ["O", "4a", 0.0341, 0.0641, 0.1603], ["O", "4a", 0.0578, 0.3263, 0.4772], ["O", "4a", 0.1481, 0.3238, 0.1642], ["O", "4a", 0.1771, 0.0674, 0.483], ["O", "4a", 0.1761, 0.1324, 0.7888], ["O", "4a", 0.2485, 0.3671, 0.49], ["O", "4a", 0.2497, 0.4378, 0.7953], ["O", "4a", 0.3451, 0.3168, 0.3492], ["O", "4a", 0.3718, 0.1765, 0.804], ["O", "4a", 0.4614, 0.0576, 0.3474], ["O", "4a", 0.4623, 0.1299, 0.6622]], "relaxed_in": "r²SCAN", "starting_structure": "a calculated one from the Materials Project", "slab": {"atoms": 102, "thickness_A": 21.8, "surface_cell": {"a": 8.86, "b": 9.13, "gamma": 118.7}}}, "values": {"mean_surface_energy_J_per_m2": 1.36, "ionisation_energy_eV": null, "electron_affinity_eV": null, "mean_tensile_surface_stress_averaged_over_directions_N_per_m": 0.7, "outer_atoms_move_out_from_slab_middle_A": [{"O": 1.1}, {"O": -0.25}]}, "ground_state": {"method": "r²SCAN", "program": "dft", "energy_above_hull_meV_per_atom": 0, "magnetic_order": "none"}, "notes_on_the_results": {"notes": ["Once relaxed, the slab seems to have an electric field inside, which tilts its levels from one face to the other. So its levels are unreliable, and aren't given as values.", "Relaxing moves O atoms by up to 3.8 Å, so the values are of a face that has rearranged, and may no longer end as it was cut.", "The slab has a gap of at most 0.2 eV, because its faces have states of their own or charge passes between them. Moments or a larger reconstruction could widen the gap and lower the energy.", "The surface stress isn't converged with thickness: a thinner slab gives 1.1 N/m."]}, "run_times": {"this_property": ["The learned potential PET-OMat, first guess at the structure, which DFT may not use (34 atoms): 11 s on 4 vCPUs (Intel Xeon).", "The learned potential PET-OMat, screening and relaxations of candidate slabs, 7 runs: from 2.4 min (at most 128 atoms, 1 face) to 23 min (at most 128 atoms, 12 faces) on 16 vCPUs, summing to 47 min.", "r²SCAN single point, 26 runs: from 13 s (34 atoms, 36 k-points) to 19 min (170 atoms, 35 k-points, cell with vacuum) on 16 vCPUs, summing to 1.7 h.", "r²SCAN relaxation in a fixed cell, 3 runs (cell with vacuum): from 2.7 min (68 atoms, 4 k-points, 28 steps) to 3.6 min (102 atoms, 20 k-points, 5 steps) on 16 vCPUs, summing to 9.4 min.", "r²SCAN single point with band energies (102 atoms, 42 k-points, bands at 17 k-points, cell with vacuum): 5.0 min on 16 vCPUs (AMD EPYC).", "r²SCAN single point with band energies (34 atoms, 16 k-points, bands at 1 k-point): 28 s on 4 vCPUs (Intel Xeon).", "HSE06 single point with band energies (34 atoms, 16 k-points, bands at 3 k-points): 83 s on 16 vCPUs (Intel Xeon).", "HSE06 single point (68 atoms, 9 k-points, cell with vacuum): 4.8 min on 16 vCPUs (Intel Xeon).", "Together these used 46 vCPU-hours.", "These runs were for 6 cuts of its faces together."]}}